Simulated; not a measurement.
{"formula": "Cs2RbTlI4", "space_group": "P2/m", "property": "relaxed structure and formation energy", "method": {"name": "r²SCAN+rVV10", "program": "our DFT code"}, "notes": ["A learned potential took the relaxation's first steps, and DFT finished it. No distortion of lower symmetry was looked for, except any that an order of spins or orbitals brings, so the crystal may be unstable against one.", "The values with spin–orbit coupling rest on a further run, with no atom moved. All the others leave it out. In our tests on six compounds, our DFT code and VASP differed by 0.01 eV per atom on average in the coupling's effect on the formation energy.", "The hull is built from a list of measured and predicted phases of these elements, in the same method. Most of those were relaxed by a learned potential and then loosely by DFT, which in a few left the potential's cell as it was.", "Without spin–orbit coupling, which lowers free atoms of Tl, Pb, Bi and Po, the cohesive energy is too high.", "A label such as Cs1 counts that element's sites, in the structure's order.", "The formation energy is relative to bcc Cs, bcc Rb, hcp Tl and solid I₂.", "Our list of phases has no other structure of this formula, so none was compared.", "Without spin–orbit coupling, the gap in r²SCAN+rVV10 of a halide of Tl or Pb is typically about 10% too narrow.", "With spin–orbit coupling a gap in r²SCAN+rVV10 is usually too narrow, so it needn't be nearer the real one than the gap without."], "structure": {"cell": {"a": 9.034, "b": 5.214, "c": 9.09, "beta": 109.3}, "sites": [["Cs", "1a", 0, 0, 0], ["Cs", "1e", 0.5, 0.5, 0], ["Rb", "1f", 0, 0.5, 0.5], ["Tl", "1g", 0.5, 0, 0.5], ["I", "2m", 0.2495, 0, 0.7301], ["I", "2n", 0.2633, 0.5, 0.2732]], "relaxed_in": "r²SCAN+rVV10", "before_relaxation": {"source": "a calculated one from the Alexandria database", "space_group": "P2/m", "cell": {"a": 9.245, "b": 5.349, "c": 9.269, "beta": 109.44}, "sites": [["Cs", "1a", 0, 0, 0], ["Cs", "1e", 0.5, 0.5, 0], ["Rb", "1f", 0, 0.5, 0.5], ["Tl", "1g", 0.5, 0, 0.5], ["I", "2m", 0.2499, 0, 0.732], ["I", "2n", 0.2628, 0.5, 0.2716]]}}, "values": {"formation_energy_eV_per_atom": -1.475, "energy_above_hull_meV_per_atom": 34, "cohesive_energy_eV_per_atom": 2.79, "band_gap_eV": 3.78, "gap_is_direct": false, "least_direct_gap_eV": 3.87, "density_g_per_cm3": 4.37, "volume_Å3_per_atom": 50.52, "magnetic_order": "none", "formation_energy_with_spin_orbit_eV_per_atom": -1.444, "band_gap_with_spin_orbit_eV": 3.41, "least_direct_gap_with_spin_orbit_eV": 3.46, "dimensions_of_bonding": 3, "is_polar": false, "nearest_neighbours_Å": {"Tl–I": 3.55, "Rb–I": 3.62, "Cs–I": 3.77}, "neighbours": {"Cs1": "6 I at 3.84 Å [CsI₆ octahedron, angles 86 to 94°]", "Cs2": "6 I (2 at 3.77 and 4 at 3.78 Å) [CsI₆ octahedron, angles 85 to 95°]", "Rb": "6 I (4 at 3.62 and 2 at 3.63 Å) [RbI₆ octahedron, angles 86 to 94°]", "Tl": "6 I (2 at 3.55 and 4 at 3.56 Å) [TlI₆ octahedron, angles 86 to 94°]", "I1": "1 Tl at 3.55 Å, 2 Rb at 3.62 Å and 3 Cs (2 at 3.78 and 1 at 3.84 Å)", "I2": "2 Tl at 3.56 Å, 1 Rb at 3.63 Å and 3 Cs (1 at 3.77 and 2 at 3.84 Å)"}, "lowest_mixture_of_other_formulas": [{"formula": "CsI", "space_group": "Pm-3m", "share_of_atoms": 0.5, "formation_energy_eV_per_atom": -1.802, "structure_is_from": "the Materials Project"}, {"formula": "RbI", "space_group": "Fm-3m", "share_of_atoms": 0.25, "formation_energy_eV_per_atom": -1.71, "structure_is_from": "the Materials Project"}, {"formula": "TlI", "space_group": "Cmcm", "share_of_atoms": 0.25, "formation_energy_eV_per_atom": -0.724, "structure_is_from": "the Materials Project"}], "energy_above_that_mixture_meV_per_atom": 34}, "notes_on_the_results": {"notes": ["Through its 6 I, Tl shares edges with 2 Tl. That count leaves out Cs and Rb.", "No moments survive from a start with parallel spins.", "The band gap is indirect, from the zone-boundary point k = (0, 0.5, 0.5) to the zone-boundary point k = (0, 0, 0.5). The least direct gap lies at the zone-boundary point k = (0, 0, 0.5). Here k is in the reciprocal axes of the conventional cell."], "on_the_method": {"known_error": "On compounds with a large volume per atom in our tests, it missed measured formation enthalpies by 0.06 eV per atom and volumes by 1.7% on average. Its competing phases and elements may have used any of our builds. Put on one zero, their energies agreed within 0.13 meV per atom in nine of ten, but about one magnetic run in fifty ended in another state."}}, "run_times": {"relaxation_and_ground_state": ["The learned potential PET-MAD, first guess at the structure, which DFT may not use (8 atoms): 15 s on 4 vCPUs (AMD EPYC).", "Our DFT code, r²SCAN+rVV10 single point, 2 runs (8 atoms): 11 s (16 k-points) and 21 s (32 k-points, spin-polarised) on 4 vCPUs (Intel Xeon).", "Our DFT code, r²SCAN+rVV10 relaxation, 2 runs (8 atoms): 11 s (32 k-points, 5 steps) and 13 s (96 k-points, 2 steps) on 16 vCPUs (Intel Xeon).", "Our DFT code, r²SCAN+rVV10 single point with band energies, 2 runs (8 atoms, 32 k-points): 9 s (bands at 78 k-points) and 11 s (bands at 55 k-points) on 16 vCPUs (Intel Xeon).", "Our DFT code, r²SCAN+rVV10+SOC single point with band energies, 2 runs (8 atoms, 16 k-points): 8 s (with a search for the band edges over many further k-points) and 15 s (bands at 11 k-points) on 16 vCPUs (Intel Xeon).", "Together these used 21 vCPU-minutes."]}}